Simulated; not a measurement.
{"formula": "CdGaAsS", "space_group": "R3m", "property": "point defect", "of": {"defect": "V on Ga's site"}, "method": {"name": "HSE06 supercell at one k-point, with the atoms held where r²SCAN left them after a search in PBEsol, and corrected for its size", "program": "VASP 6.6.1, with our DFT code for the band gap and the permittivities, and pydefect 0.10.1 for the correction", "known_error": "Twelve levels of V to Ni in five semiconductors, none an oxide or halide, lay 0.2 eV too near the valence band on average and up to 0.75."}, "notes": ["Charges from +2 to −2 were calculated, in a supercell of 48 atoms whose images lie 10.8 Å apart. There, at one mean-value k-point, away from Γ, VASP relaxed 26 defect structures with PBEsol, and then, with r²SCAN, the best at each charge that the defect held. A relaxation stops, often at its first step in the second functional, once it is predicted to gain under 4 meV more in the first or 8 meV in the second, and that gain is counted. One that runs out of steps may have up to 50 meV left. The size correction (after Kumagai and Oba) uses a static permittivity of 11.3 to 11.7 by axis.", "VASP then ran HSE06 on five of the defect's structures and on the perfect cell, with the atoms held. Those are the states that were stable in r²SCAN or might become so, with any other spin that lay lowest in PBEsol but that neither of the two could hold, and the hybrid hasn't tested any other charge. The valence-band top is the perfect cell's highest level, moved by r²SCAN's step from its k-point to the true top, and the gap of 1.4 eV is HSE06's by our DFT code.", "Where V has a partly filled d or f shell, its levels are less sure, since its structures and spins come from semilocal functionals, and a hybrid too can misplace such a shell.", "Only the nearest neighbours are listed, so longer bonds may be left out."], "structure": {"cell": {"a": 4.05, "c": 20.212}, "sites": [["Cd", "3a", 0, 0, 0], ["Ga", "3a", 0, 0, 0.4996], ["As", "3a", 0, 0, 0.8709], ["S", "3a", 0, 0, 0.3844]], "relaxed_in": "r²SCAN", "starting_structure": "a calculated one, made by putting other elements into a structure from the Materials Project or the Crystallography Open Database and relaxing it with the learned potential PET-OMat"}, "values": {"host_band_gap_eV": 1.39, "stable_charges": [0], "transition_levels": []}, "ground_state": {"method": "r²SCAN", "program": "our DFT code", "energy_above_hull_meV_per_atom": 12, "magnetic_order": "none"}, "notes_on_the_results": {"notes": ["The defect is neutral at every Fermi level, with no level found in the gap. No positive state was found to be stable in the gap (though the crossing (+1/0) lies only 0.14 eV inside the valence band). No negative state was found to be stable in the gap (though the crossing (0/−1) lies only 0.22 eV inside the conduction band).", "Counting from the valence-band top, the study from r²SCAN's energies, in the same gap, has (+1/0) at 0.09 eV.", "At a charge of 0, with two unpaired electrons and 90% of the atoms' spin on one V, it has 1 S at 2.28 Å and 3 As at 2.49 Å, where Ga had 1 S at 2.33 Å and 3 As at 2.46 Å.", "In HSE06 some of the charge is in a band at a charge of −2, so that state is left out.", "The remaining notes are on the crystal's structure and ground state.", "At its size, the gap in r²SCAN is typically 20 to 40% too narrow, by our tests, and can be under half the real one."]}, "run_times": {"this_property": ["Our DFT code, r²SCAN single point (4 atoms, 108 k-points): 4 s on 4 vCPUs (AMD EPYC 9R45).", "Our DFT code, HSE06 single point with band energies (4 atoms, 196 k-points, bands at 2 k-points): 58 s on 16 vCPUs (Intel Xeon).", "Our DFT code, r²SCAN single point with band energies (4 atoms, 196 k-points, bands at 4 k-points): 4 s on 4 vCPUs (AMD EPYC).", "Our DFT code, r²SCAN DFPT Γ-point phonons, permittivity and Born charges with their ground state (4 atoms, 256 k-points, further k-points of its own for the field's response): 25 s on 16 vCPUs (AMD EPYC).", "pydefect, finite-size charge corrections, 28 runs: 1 to 3 s each on 4 vCPUs (AMD EPYC), summing to 55 s.", "Its runs, timed or not, include those on the perfect crystal, and the semilocal search for the defect's structures."]}}